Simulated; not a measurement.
{"material": "P-3m1 TiSe₂(0001) on I4₁md NbP(101)", "family": "joints between two conductors", "design": {"substrate": "NbP", "film": "TiSe2", "fit": 1}, "method": "One abrupt interface between two stoichiometric slabs in vacuum, at 0 K, with the film strained to the substrate. Indices are on the axes of each space group's standard setting. Each crystal was relaxed beforehand in r²SCAN+rVV10 in VASP. The learned potential PET-MAD ranked its faces and endings, and with D3 chose the arrangement, and but for magnetic metals and some other magnets set the film's thinning and inner displacements and each slab's far face, which DFT holds as they are. r²SCAN+rVV10 in our DFT code (PAW, 480 eV, dipole correction) relaxed up to 6 Å on each side of the interface, and the same atoms of each slab alone, for up to three pairs of endings. The values are those of the pair with the highest work of separation less the cost of its two cuts, which is the potential's less what the bare slabs gain in DFT.", "check_against_measurements": {"summary": "The works were compared with published values for 30 pairs. The 6 pairs of solid elements, whose values rest on estimated surface energies, were 0.27 J/m² off (root mean square), but the 24 of a metal on a carbide, nitride or boride, mostly measured as liquid drops and then raised by 28% (the median by which the solid metals' calculated surface energies exceed their liquids' measured surface tensions), were 1.3 J/m² too high on average, and their differences hardly beat predicting none (1.15 against 1.26 J/m²). The work functions of 41 faces, nearly all of elements, were 0.31 eV off, and 0.11 eV too low on average. Works between other compounds, and the distance, are unchecked. About a fifth of the library was added after this comparison: most of its magnets, ordered alloys and semimetals, every crystal of over 24 atoms, and those with Pr, Nd or a noble gas.", "properties": {"work of separation": {"bar": "missed, with an error in a change of 1.18 J/m², against a bar of 0.45 and 1.44 for predicting no change", "least_change_taken_as_resolved": "1.45 J/m²"}, "contact potential": {"bar": "missed, with an error in a change of 0.41 eV, against a bar of 0.30 and 0.82 for predicting no change", "least_change_taken_as_resolved": "0.45 eV"}}}, "warnings": ["Nothing tests how far the two crystals would react in time, or whether this interface could be grown. Other faces, endings or oxygen contents can give very different values."], "caution": "Some of these results are doubtful; see the notes after them.", "substrate": {"formula": "NbP", "space_group": "I4_1md", "lattice_lengths_A": [3.334, 3.334, 11.399], "face": "(101)", "cells_in_the_ending": 1, "outer_planes_before_relaxing": "P, Nb at 0.5 Å, Nb at 1.3 Å, P at 2.4 Å", "on_the_relaxed_bare_face": "each element's outermost atom lies at a depth of 0.0 Å for P and 0.5 Å for Nb", "bare_work_function_eV": 4.5}, "film": {"formula": "TiSe2", "space_group": "P-3m1", "lattice_lengths_A": [3.546, 3.546, 6.074], "face": "(0001)", "cells_in_the_ending": 1, "outer_planes_before_relaxing": "Se, Ti at 1.5 Å", "on_the_relaxed_bare_face": "each element's outermost atom lies at a depth of 0.0 Å for Se and 1.5 Å for Ti", "note": "The lattice lengths are the unstrained crystal's, and the bare levels the strained film's.", "bare_work_function_eV": 5.56}, "fit": "7 cells of TiSe₂(0001) on 4 of NbP(101), with [1-100] along [1-1-1], in 79.2 Å² and 106 atoms; the film is strained by +4.5% and −0.6% in the plane and −0.8% along its normal", "values": {"work_of_separation_J_per_m2": 0.93, "shortest_distance_across_A": 2.59, "contact_potential_eV": 1.06}, "standard_errors": {}, "definitions": {"work_of_separation_J_per_m2": "The energy to part the interface into two relaxed slabs, with the film still strained.", "shortest_distance_across_A": "The shortest distance between an atom of the substrate and one of the film.", "contact_potential_eV": "The film's work function less the substrate's, on the bare faces that join."}, "search": ["the learned potential PET-MAD, with D3's dispersion, relaxed 32 placings of 2 pairs of endings, and has a work of separation of 1.10 J/m² for this one", "NbP ends, before relaxing and in one cell of its face, in P, Nb at 0.5 Å, Nb at 1.3 Å, P at 2.4 Å", "TiSe₂ ends, before relaxing and in one cell of its face, in Se, Ti at 1.5 Å"], "other_endings": ["in the same DFT with NbP ending in P, P at 0.8 Å, Nb at 1.3 Å, Nb at 2.1 Å, which ranks 0.68 J/m² behind: contact potential +0.06 eV and work of separation 0.42 J/m², with a bare work function of 5.49 eV for NbP and Se–P nearest across (its joined cell's furthest atom, of Ti, moved 0.11 Å)"], "bonding": "shortest distance across 2.59 Å (Se–Nb, the film's atom first); contacts within 1.17 times their covalent radii and 0.7 Å of both atoms' shortest: Se–Nb 8.8 per nm² at 2.59–3.14 Å", "structure": {"cell_A": [[1.667, 5.938, 0.0], [-11.67, 5.938, 0.0], [0.0, 0.0, 38.4]], "symbols": "P Nb Nb P P Nb Nb P P Nb Nb P P Nb Nb P P Nb Nb P P Nb Nb P P Nb Nb P P Nb Nb P P Nb Nb P P Nb Nb P P Nb Nb P P Nb Nb P P Nb Nb P P Nb Nb P P Nb Nb P P Nb Nb P Se Ti Se Se Ti Se Se Ti Se Se Ti Se Se Ti Se Se Ti Se Se Ti Se Se Ti Se Se Ti Se Se Ti Se Se Ti Se Se Ti Se Se Ti Se Se Ti Se", "substrate_atoms": 64, "positions_from_the_learned_potential_A": [[-6.68, 7.71, 7.65], [-10.0, 5.63, 8.85], [-8.34, 8.24, 9.5], [-6.67, 10.11, 10.0], [-6.67, 6.92, 10.88], [-8.33, 10.54, 11.91], [-8.33, 7.35, 12.73], [-6.67, 9.17, 13.25], [-6.67, 5.97, 14.05], [-8.33, 9.6, 15.1], [-8.34, 6.39, 15.91], [-6.66, 8.22, 16.41], [-8.33, 10.95, 17.24], [-8.38, 8.64, 18.21], [-8.34, 5.51, 19.07], [-6.72, 7.31, 19.41], [-3.35, 7.71, 7.65], [-6.67, 5.63, 8.85], [-5.0, 8.24, 9.5], [-5.0, 4.17, 10.0], [-3.34, 6.92, 10.88], [-6.67, 4.6, 11.91], [-5.0, 7.35, 12.73], [-5.0, 3.23, 13.25], [-3.33, 5.97, 14.05], [-6.66, 3.66, 15.12], [-4.99, 6.39, 15.92], [-3.31, 8.22, 16.44], [-6.67, 5.04, 17.26], [-5.0, 8.66, 18.28], [-5.09, 5.48, 19.18], [-3.31, 7.18, 19.39], [-10.01, 7.71, 7.65], [0.0, 5.63, 8.85], [-0.0, 2.3, 9.5], [-10.0, 10.11, 10.0], [-10.0, 6.92, 10.88], [0.0, 4.6, 11.91], [0.0, 1.41, 12.73], [-10.0, 9.17, 13.25], [-10.0, 5.97, 14.05], [-0.01, 3.67, 15.11], [-0.0, 0.45, 15.9], [-10.01, 8.22, 16.38], [0.01, 5.02, 17.27], [0.0, 2.7, 18.22], [-9.95, 11.34, 19.06], [-10.05, 7.27, 19.44], [-1.68, 1.77, 7.65], [-3.33, 5.63, 8.85], [-3.33, 2.3, 9.5], [-1.67, 4.17, 10.0], [-1.67, 0.98, 10.88], [-3.33, 4.6, 11.91], [-1.67, 7.35, 12.73], [-1.67, 3.23, 13.25], [0.0, 5.97, 14.05], [-3.34, 3.67, 15.12], [-1.66, 6.39, 15.92], [-1.68, 2.29, 16.42], [-3.35, 5.01, 17.33], [-3.29, 2.68, 18.31], [-1.6, 5.45, 19.11], [-1.61, 1.29, 19.49], [-0.95, 7.14, 30.75], [0.57, 5.72, 29.26], [-0.52, 1.78, 27.77], [-0.87, 7.17, 24.9], [0.56, 5.77, 23.35], [-0.56, 1.85, 21.9], [-3.57, 4.59, 30.75], [-2.05, 3.18, 29.26], [-1.47, 5.18, 27.77], [-3.44, 4.69, 24.93], [-1.94, 3.22, 23.43], [-1.44, 5.19, 21.78], [-7.14, 5.44, 30.75], [-5.62, 4.03, 29.26], [-5.05, 6.03, 27.77], [-7.19, 5.24, 24.73], [-5.22, 4.07, 23.44], [-4.89, 6.1, 21.9], [-4.52, 7.99, 30.75], [-3.0, 6.57, 29.26], [-4.09, 2.63, 27.77], [-4.56, 8.06, 24.65], [-2.82, 6.71, 23.38], [-3.92, 2.71, 21.84], [-10.72, 6.29, 30.75], [-9.2, 4.88, 29.26], [-8.62, 6.87, 27.77], [-10.74, 6.4, 24.85], [-9.48, 5.03, 23.4], [-8.58, 6.75, 21.84], [-8.1, 8.84, 30.75], [-6.58, 7.42, 29.26], [-6.0, 9.42, 27.77], [-8.04, 8.83, 24.66], [-6.65, 7.12, 23.42], [-6.85, 3.97, 20.54], [0.0, 3.75, 30.75], [-10.15, 8.27, 29.26], [-9.57, 10.27, 27.77], [0.1, 3.78, 24.84], [-10.13, 8.4, 23.24], [-9.57, 10.35, 21.62]], "relaxed_positions_A": [[-6.68, 7.71, 7.65], [-10.0, 5.63, 8.85], [-8.34, 8.24, 9.5], [-6.67, 10.11, 10.0], [-6.67, 6.92, 10.88], [-8.33, 10.54, 11.91], [-8.33, 7.35, 12.73], [-6.67, 9.17, 13.25], [-6.67, 5.97, 14.05], [-8.34, 9.61, 15.11], [-8.34, 6.4, 15.92], [-6.66, 8.22, 16.4], [-8.33, 10.95, 17.26], [-8.37, 8.63, 18.22], [-8.35, 5.47, 19.12], [-6.71, 7.27, 19.37], [-3.35, 7.71, 7.65], [-6.67, 5.63, 8.85], [-5.0, 8.24, 9.5], [-5.0, 4.17, 10.0], [-3.34, 6.92, 10.88], [-6.67, 4.6, 11.91], [-5.0, 7.35, 12.73], [-5.0, 3.23, 13.25], [-3.33, 5.97, 14.05], [-6.66, 3.67, 15.12], [-5.0, 6.38, 15.93], [-3.32, 8.22, 16.42], [-6.68, 5.03, 17.27], [-4.99, 8.65, 18.28], [-5.1, 5.45, 19.21], [-3.32, 7.19, 19.39], [-10.01, 7.71, 7.65], [0.0, 5.63, 8.85], [0.0, 2.3, 9.5], [-10.0, 10.11, 10.0], [-10.0, 6.92, 10.88], [0.0, 4.6, 11.91], [0.0, 1.41, 12.73], [-10.0, 9.17, 13.25], [-10.0, 5.97, 14.05], [-0.01, 3.68, 15.12], [-0.01, 0.45, 15.91], [-10.01, 8.22, 16.39], [0.01, 5.02, 17.31], [0.0, 2.69, 18.23], [-9.92, 11.35, 19.1], [-10.04, 7.28, 19.44], [-1.68, 1.77, 7.65], [-3.33, 5.63, 8.85], [-3.33, 2.3, 9.5], [-1.67, 4.17, 10.0], [-1.67, 0.98, 10.88], [-3.33, 4.6, 11.91], [-1.67, 7.35, 12.73], [-1.67, 3.23, 13.25], [0.0, 5.97, 14.05], [-3.34, 3.68, 15.13], [-1.67, 6.38, 15.93], [-1.68, 2.28, 16.41], [-3.36, 5.0, 17.34], [-3.31, 2.67, 18.29], [-1.65, 5.46, 19.15], [-1.62, 1.29, 19.45], [-0.96, 7.14, 30.95], [0.56, 5.73, 29.46], [-0.53, 1.79, 27.96], [-0.85, 7.17, 24.99], [0.58, 5.82, 23.42], [-0.53, 1.86, 21.96], [-3.58, 4.6, 30.95], [-2.06, 3.18, 29.46], [-1.48, 5.18, 27.96], [-3.39, 4.71, 25.04], [-1.9, 3.22, 23.52], [-1.43, 5.21, 21.85], [-7.15, 5.45, 30.95], [-5.63, 4.03, 29.46], [-5.05, 6.03, 27.96], [-7.17, 5.27, 24.87], [-5.19, 4.08, 23.58], [-4.91, 6.1, 22.0], [-4.53, 7.99, 30.95], [-3.01, 6.58, 29.46], [-4.1, 2.64, 27.96], [-4.53, 8.08, 24.78], [-2.82, 6.72, 23.48], [-3.92, 2.74, 21.96], [-10.73, 6.3, 30.95], [-9.21, 4.88, 29.46], [-8.63, 6.88, 27.96], [-10.73, 6.41, 24.95], [-9.45, 5.06, 23.5], [-8.55, 6.79, 21.96], [-8.11, 8.84, 30.95], [-6.59, 7.42, 29.46], [-6.01, 9.42, 27.96], [-8.01, 8.86, 24.75], [-6.62, 7.12, 23.54], [-6.87, 3.92, 20.57], [-0.01, 3.75, 30.95], [-10.16, 8.27, 29.46], [-9.58, 10.27, 27.96], [0.1, 3.81, 24.94], [-10.14, 8.43, 23.35], [-9.54, 10.36, 21.72]], "largest_force_eV_per_A": 0.043}, "notes_on_the_results": {"warnings": ["TiSe₂ has few states at its Fermi level, which its faces, strain or doping can therefore move, and it's calculated without spin–orbit coupling.", "The joined cell has rearranged, moving an atom of Se in TiSe₂ by 1.7 Å, and another search could end elsewhere.", "The crystals have begun to react or mix, and the values include that. These atoms have lost at least half of their shortest bonds to their own crystal, and are bonded to the other: 1 Se of TiSe₂ (from Ti to Nb)."]}, "run_times": ["structure search with the learned potential PET-MAD and D3 (106 atoms): 157 s on 16 vCPUs (AMD EPYC).", "r²SCAN+rVV10 relaxation of a slab in our DFT code, 5 runs (42 to 106 atoms): 58 to 297 s each on 16 vCPUs (AMD EPYC).", "r²SCAN+rVV10 single point of a slab in our DFT code, 2 runs (106 atoms): 290 to 294 s each on 60 vCPUs (AMD EPYC, Intel Xeon).", "r²SCAN+rVV10 single point of a slab in our DFT code, 3 runs (42 to 64 atoms): 84 to 202 s each on 16 vCPUs (AMD EPYC)."]}